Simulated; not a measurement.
{"formula": "K2B2S7", "space_group": "C2/c", "property": "Seebeck coefficient against doping and temperature", "of": {"carriers": "electrons"}, "method": {"name": "Boltzmann equation at a constant relaxation time, on HSE06's bands with spin–orbit coupling, as our own script fitted them to its levels and r²SCAN's", "program": "The DFT code and BoltzTraP2 26.3.1", "known_error": "In our only tests with gaps over 1 eV in r²SCAN, on three oxides and TiCoSb, whose gaps reach 2.2 eV, it fell short of all 14 measured coefficients, typically by a third. Our checks add no k-points between the lines that a note describes, so a value can occasionally be off by several times what they show, above all where many bands cross near an edge, as in a supercell."}, "notes": ["Each mass is that of one parabolic band with as many electrons and the same conductivity or Seebeck coefficient.", "While one sign of carrier conducts, the coefficient depends on how the relaxation time changes with energy, and not on its length. The second set of values has scattering in proportion to the density of states, which in doped crystals missed measurements by more, nearly always falling short, and sometimes had the wrong sign.", "The highest power factor is sought among the dopings of 10¹⁷ to 10²¹ per cm³ that give the coefficient the carriers' own sign, and leave the Fermi level within 0.5 eV of the gap.", "Doping only moves the Fermi level in the static crystal's bands, which is crude at 10²¹ per cm³. Phonon drag and polarons are left out, and whether the crystal can be so doped or so heated isn't calculated.", "The remaining notes are on the crystal's structure and ground state.", "The gap in r²SCAN is typically 20 to 30% too narrow, by our tests."], "caution": "Some of these results are doubtful; see the notes after them.", "structure": {"cell": {"a": 14.943, "b": 6.846, "c": 11.811, "beta": 123.06}, "sites": [["K", "8f", 0.1012, 0.2307, 0.0228], ["B", "8f", 0.1164, 0.2756, 0.3512], ["S", "4e", 0, 0.4552, 0.25], ["S", "8f", 0.0773, 0.02, 0.2704], ["S", "8f", 0.1368, 0.2943, 0.5253], ["S", "8f", 0.2305, 0.3769, 0.3408]], "relaxed_in": "r²SCAN", "starting_structure": "a measured one from the Crystallography Open Database"}, "values": {"net_doping_per_cm3": [1e+18, 1e+19, 1e+20, 1e+21], "seebeck_coefficient_microvolt_per_K": {"300 K": [-623, -425, -232, -62], "600 K": [-693, -495, -297, -107], "900 K": [-732, -534, -336, -143]}, "seebeck_coefficient_with_scattering_by_density_of_states_microvolt_per_K": {"300 K": [-581, -384, -196, -60], "600 K": [-664, -466, -270, -82], "900 K": [-700, -502, -304, -107]}, "seebeck_coefficient_by_axis_microvolt_per_K": {"best conducting": {"300 K": [-628, -430, -236, -64], "600 K": [-696, -498, -300, -106], "900 K": [-732, -534, -336, -141]}, "second": {"300 K": [-591, -393, -196, -11], "600 K": [-657, -459, -262, -100], "900 K": [-718, -520, -324, -156]}, "third": {"300 K": [-587, -389, -198, null], "600 K": [-688, -490, -296, -150], "900 K": [-760, -562, -367, -193]}}, "conductivity_over_relaxation_time_1e18_per_ohm_m_s": {"300 K": [0.031, 0.31, 3.0, 26], "600 K": [0.027, 0.27, 2.7, 23], "900 K": [0.023, 0.23, 2.3, 20]}, "conductivity_over_relaxation_time_by_axis_1e18_per_ohm_m_s": {"best conducting": {"300 K": [0.081, 0.81, 8.1, 74], "600 K": [0.074, 0.74, 7.3, 65], "900 K": [0.063, 0.63, 6.2, 54]}, "second": {"300 K": [0.0084, 0.084, 0.79, 3.4], "600 K": [0.0055, 0.055, 0.52, 3.3], "900 K": [0.0041, 0.041, 0.4, 3.1]}, "third": {"300 K": [0.0028, 0.028, 0.25, null], "600 K": [0.002, 0.02, 0.19, 1.6], "900 K": [0.0018, 0.018, 0.18, 1.7]}}, "fermi_level_above_the_conduction_band_bottom_eV": {"300 K": [-0.12, -0.06, 0.0, 0.12], "600 K": [-0.3, -0.18, -0.06, 0.11], "900 K": [-0.5, -0.32, -0.14, 0.08]}, "conductivity_mass_in_electron_masses": {"300 K": [0.92, 0.92, 0.93, 1.1], "600 K": [1.0, 1.0, 1.0, 1.2], "900 K": [1.2, 1.2, 1.2, 1.4]}, "seebeck_mass_in_electron_masses": {"300 K": [2.7, 2.7, 2.7, 2.1], "600 K": [2.4, 2.3, 2.3, 2.0], "900 K": [2.1, 2.1, 2.1, 1.9]}, "highest_power_factor_over_relaxation_time_1e10_W_per_m_K2_s": {"300 K": 19, "600 K": 34, "900 K": 43}, "doping_at_that_power_factor_per_cm3": {"300 K": 3e+20, "600 K": 4e+20, "900 K": 6e+20}, "seebeck_coefficient_at_that_power_factor_microvolt_per_K": {"300 K": -156, "600 K": -175, "900 K": -183}, "gap_of_these_bands_eV": 3.73}, "ground_state": {"method": "r²SCAN", "program": "dft", "energy_above_hull_meV_per_atom": 0, "magnetic_order": "none"}, "notes_on_the_results": {"notes": ["The bands are r²SCAN's, corrected by a fit to HSE06's own levels at 36 k-points. Near the edges the fit misses a point that is left out of it by about 3 meV, on average.", "The bands have a gap of 3.73 eV, against a gap of 2.89 eV in r²SCAN with spin–orbit coupling.", "Within 0.3 eV of their bottom, the conduction bands have minima at a point near k = (1, 0.3, 0) (2 valleys), at the zone-boundary point k = (1, 0, 0) (one valley, 0.20 eV higher) and at Γ (one valley, 0.21 eV higher). Here k is in the reciprocal axes of the conventional cell. Valleys with a barrier of under 15 meV between them count as one. Where two bands cross, the interpolation can make the crossing look like a valley.", "The sums count the calculated bands' states within 1.2 eV of the band edges, with BoltzTraP2's limit on the Fermi function's argument (fd._FD_XMAX) set to 60. For the second set, our script finds the mean squared velocity at each energy in bins of 0.005 meV, on up to eight randomly shifted k-meshes.", "BoltzTraP2 interpolated the bands from 888 k-points that symmetry leaves distinct, and misses further points near the edges by about 1 meV. The crystal's lattice planes lie up to 9.9 Å apart, so each k-point near a band edge was put on a line of 12 across the zone, at right angles to those planes. As a check, the sums were repeated with lines of half as many, and with a Fourier series that is smoother from one line to the next, each time with other random shifts. That changes the given tables of Seebeck coefficients and conductivities by 2% or less, with a coefficient's size taken as at least 86 μV/K and at most 500. The values along an axis are null wherever it conducts under 2% as well as the best, since the fit's errors of a few meV can exceed the bands' own dispersion along it.", "The values without an axis are for grains of all orientations side by side. In so low a symmetry the axes are the conductivity's principal ones, which are found anew at each doping and temperature. It can conduct under 5% as well along the second and along the third as it does at best, so the coefficient there is of little use."]}, "run_times": {"this_property": ["r²SCAN+SOC single point with band energies, 7 runs (22 atoms, 24 k-points): from 16 s (bands at 6 k-points) to 73 s (bands at 82 k-points) on 16 vCPUs (AMD EPYC), summing to 5.5 min.", "Gaussian-process model of a hybrid's correction to the bands, 3 runs: 2 s each on 4 vCPUs (Intel Xeon), summing to 6 s.", "HSE06+SOC single point with band energies, 3 runs (22 atoms, 12 k-points, light settings): from 84 s (bands at 9 k-points) to 95 s (bands at 12 k-points) on 32 vCPUs (AMD EPYC), summing to 4.5 min.", "r²SCAN+SOC single point with band energies, 6 runs (22 atoms, 24 k-points, bands at 101 k-points): 95 s to 4.2 min each on 16 vCPUs (Intel Xeon), summing to 17 min.", "BoltzTraP2, band interpolation and Boltzmann transport, 3 runs (22 atoms, 15 bands): from 10 s (813 irreducible k-points) to 18 s (888 irreducible k-points) on 4 vCPUs (AMD EPYC), summing to 44 s.", "BoltzTraP2, band interpolation and search for valleys (22 atoms, 15 bands, 288 irreducible k-points): 3 s on 4 vCPUs (AMD EPYC).", "Together these used 8.5 vCPU-hours."]}}